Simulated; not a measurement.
{"formula": "Li3Sr2NbN4", "space_group": "Pnnm", "property": "surface energy and band edges", "of": {"face": "(0 0 1)", "termination": "Li2SrN2, with Li2Sr2Nb2N4 at 1.66 Å beneath it as cut"}, "method": {"name": "r²SCAN on a slab, with HSE06 for the band edges that are marked so", "program": "dft", "known_error": "In our tests on ten faces, ionisation energies were on average 0.4 eV off in HSE06 and 0.8 in r²SCAN, and up to 1.1 and 1.7 too low (MgO), and seven faces' affinities 0.3 and 0.4 eV off on average, and up to 0.9 and 1.2; the surface energy is untested."}, "notes": ["The band edges are the crystal's own, and leave out the face's states in the gap.", "The cut parts a slightly buckled plane of atoms, and a face that ends in the whole plane can have very different values.", "The cut breaks 20.6 Li–N (2.05 to 2.32 Å) and 15.4 Sr–N (2.64 to 2.81 Å) bonds per nm², for the two new faces together.", "The slab is bare and stoichiometric. A learned potential (PET-OMat) chose its cut and starting positions, from which r²SCAN relaxed it, with its middle held. A reconstruction may have been missed.", "The remaining notes are on the crystal's structure and ground state.", "The gap in r²SCAN is typically 20 to 30% too narrow, by our tests."], "caution": "Some of these results are doubtful; see the notes after them.", "structure": {"cell": {"a": 8.688, "b": 8.96, "c": 6.982}, "sites": [["Li", "4g", 0.2036, 0.4208, 0], ["Li", "8h", 0.0198, 0.3658, 0.2397], ["Sr", "4e", 0, 0, 0.2602], ["Sr", "4g", 0.2403, 0.7518, 0], ["Nb", "4g", 0.2864, 0.1368, 0], ["N", "4g", 0.0743, 0.2211, 0], ["N", "4g", 0.4538, 0.2822, 0], ["N", "8h", 0.1975, 0.5189, 0.2649]], "relaxed_in": "r²SCAN", "starting_structure": "a calculated one from the Materials Project", "slab": {"atoms": 120, "thickness_A": 20.9, "surface_cell": {"a": 8.69, "b": 8.96, "gamma": 90.0}}}, "values": {"surface_energy_J_per_m2": 1.32, "ionisation_energy_eV": 3.03, "electron_affinity_eV": 0.49, "ionisation_energy_hse06_eV": 3.39, "electron_affinity_hse06_eV": 0.25, "gap_at_face_eV": 1.14, "empty_surface_states_below_conduction_bottom_eV": 1.39, "tensile_surface_stress_averaged_over_directions_N_per_m": 0.4, "outer_atoms_move_out_from_slab_middle_A": {"N": -0.4, "Sr": 0.28, "Li": -0.27}}, "ground_state": {"method": "r²SCAN", "program": "dft", "energy_above_hull_meV_per_atom": 0, "magnetic_order": "none"}, "notes_on_the_results": {"notes": ["Relaxing forms new Li–N bonds of 2.04 Å in place of severed ones.", "It moves Li atoms by up to 2.2 Å, so the values are of a face that has rearranged, and may no longer end as it was cut.", "Another cut of this face gives 1.46 J/m²."]}, "run_times": {"this_property": ["The learned potential PET-OMat, first guess at the structure, which DFT may not use (40 atoms): 9 s on 4 vCPUs (Intel Xeon).", "The learned potential PET-OMat, screening and relaxations of candidate slabs, 4 runs: from 2.4 min (at most 128 atoms, 1 face) to 14 min (at most 128 atoms, 12 faces) on 16 vCPUs (AMD EPYC), summing to 24 min.", "r²SCAN relaxation in a fixed cell, 8 runs (cell with vacuum): from 45 s (80 atoms, 4 k-points, 7 steps) to 3.4 min (120 atoms, 12 k-points, 8 steps) on 16 vCPUs (Intel Xeon), summing to 12 min.", "r²SCAN single point, 14 runs: from 21 s (80 atoms, 9 k-points, cell with vacuum) to 2.5 min (120 atoms, 20 k-points, cell with vacuum) on 16 vCPUs, summing to 14 min.", "r²SCAN single point, 2 runs (40 atoms): 51 s (36 k-points) and 53 s (30 k-points) on 4 vCPUs (Intel Xeon).", "r²SCAN single point with band energies, 4 runs (120 atoms, cell with vacuum): from 2.2 min (6 k-points, bands at 14 k-points) to 5.6 min (20 k-points, bands at 16 k-points) on 16 vCPUs (Intel Xeon), summing to 13 min.", "r²SCAN single point with band energies, 2 runs (40 atoms, bands at 1 k-point): 41 s (16 k-points) and 62 s (3×3×3 k-mesh) on 4 vCPUs (Intel Xeon).", "HSE06 single point with band energies (40 atoms, 16 k-points, bands at 2 k-points): 37 s on 32 vCPUs (AMD EPYC).", "HSE06 single point, 4 runs (80 atoms, cell with vacuum): from 2.5 min (4 k-points) to 3.8 min (6 k-points) on 16 vCPUs (Intel Xeon), summing to 12 min.", "Together these used 21 vCPU-hours.", "These runs were for 4 cuts of its faces together."]}}